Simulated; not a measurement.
{"molecule": "FeCpMe(CO)", "what": "The cross section and rate for the ionisation of carbonyl(cyclopentadienyl)(methyl)iron by electrons, with its polarisability, in the gas", "formula": "C7H8FeO", "ligands": {"Cp": "cyclopentadienyl", "Me": "methyl", "CO": "carbonyl"}, "about": "Each species is calculated as one molecule in vacuum, in its lowest form found. Molecules are chosen to fill series, and some have never been made.", "series": ["The ions of MCpMe(CO), in the gas", "The ions of FeCp(CO)X, in the gas"], "method": {"structure": "The lowest form found of the neutral, a triplet, from starts that the learned potential OrbMol-v2 proposed. It was relaxed in ωB97X-D3(BJ), in PySCF.", "cross_section": "The binary-encounter-Bethe (BEB) model of Kim and Rudd (Phys. Rev. A 50, 3954), a formula with no fitted constant, on the binding and kinetic energies of Hartree–Fock orbitals from PySCF 2.15.1. Those are in def2-TZVP. The level with the largest share (84%) of the orbital that ωB97X-D3(BJ)'s ion lacks is moved to ωB97M-V's vertical ionisation energy, as is any that lies above that, and the others keep Hartree–Fock's energies, which are often too deep. The rates depend strongly on those levels, so they're rougher than the peak. It's the total over all the ions that a collision gives, but leaves out excitation followed by autoionisation. Orbitals of like energies are listed together. Atoms beyond Ne have that basis uncontracted, and SBKJC core potentials, after Huo and Kim (Chem. Phys. Lett. 319, 576). Ionisation from those cores is left out.", "on_G₀W₀'s_levels": "The same sum, on ωB97X-D3(BJ)'s orbitals in that basis, with their binding energies from PySCF's G₀W₀ (density-fitted, by analytic continuation), and with no level moved. Each estimates a band of the photoelectron spectrum, without spin–orbit coupling, though beyond about 20 eV a real band often breaks up into satellites. Levels that DFT puts deeper than 40 eV only keep DFT's energies, and are marked so. A level's make-up is Löwdin's, in the free atoms' orbitals. Each spin has levels of its own, which only roughly stand for the ion's multiplets.", "dipole_and_polarisability": "ωB97M-V without its VV10 term, in PySCF, with all electrons in x2c-TZVPPall and diffuse functions. The polarisability is the electronic part alone, from the dipole in small static fields."}, "checks_against_measurements": ["On 1 measured peak cross section of a transition metal's compound, BEB on Hartree–Fock's levels is off by 0.30 Å² (2.0%), but that is too few to judge. BEB on G₀W₀'s levels is off by 9.7%.", "The rates, and the cross sections away from the peak, aren't checked.", "On 23 measured first photoelectron bands of transition metals' compounds (mostly closed shells), G₀W₀ is off by a mean of 0.25 eV (2.6%) and at most 0.7 eV, which passes the limit of 5% that was set beforehand. Their deeper levels aren't checked.", "On 16 measured polarisabilities (of hydrides, halides, three metallocenes and OsO4), ωB97M-V is off by a mean of 0.31 Å³ (3.6%), which passes the limit of 6% that was set beforehand, as do its trends. It had no case like this one, so this counts as unchecked."], "doubts": ["Some of these results are doubtful; see the notes after them."], "vertical_ionisation_energy_eV": {"ωB97M-V": 7.5, "PBE0-D3(BJ)": 7.34, "r²SCAN-D4": 7.41, "B2GP-PLYP-D3(BJ)": 7.73}, "Hartree–Fock_orbitals_[binding_eV,kinetic_eV,electrons]": [[8.5, 40.4, 1], [9.2, 29.5, 1], [9.3, 35.0, 2], [9.8, 53.7, 1], [9.9, 37.2, 1], [11.8, 140.3, 1, "moved to the ionisation energy"], [11.9, 154.8, 1, "moved to the ionisation energy"], [13.1, 53.9, 1], [13.3, 47.6, 1], [13.6, 30.5, 1], [13.9, 51.4, 1], [14.1, 129.5, 1], [14.5, 37.2, 2], [14.5, 55.5, 2], [14.7, 54.6, 1], [14.9, 29.7, 1], [15.0, 124.8, 1], [15.1, 77.0, 1], [15.2, 34.4, 2], [15.2, 40.9, 1], [15.9, 144.0, 1], [16.8, 145.8, 1], [18.1, 59.7, 1], [18.2, 53.7, 4], [18.7, 61.4, 1], [19.5, 28.6, 1], [19.6, 33.9, 1], [20.3, 36.9, 4], [22.6, 68.6, 2], [23.7, 34.1, 2], [26.4, 41.6, 4], [32.2, 38.2, 2], [41.8, 77.8, 2], [69.0, 103.3, 1], [71.3, 103.2, 2], [76.6, 104.7, 2], [78.6, 104.9, 1], [111.6, 56.1, 1], [117.2, 56.6, 1], [305.5, 435.9, 12], [310.3, 436.2, 2], [562.9, 794.5, 2]], "BEB_cross_section_Å²": {"8 eV": 0.0376, "10 eV": 0.51, "12 eV": 1.54, "15 eV": 3.12, "20 eV": 6.6, "30 eV": 12.4, "50 eV": 17.6, "70 eV": 19.1, "100 eV": 19.1, "200 eV": 15.9, "500 eV": 9.74, "1000 eV": 6.03}, "its_peak": {"eV": 83, "Å²": 19.3}, "BEB_rate_coefficient_for_Maxwellian_electrons_m³_per_s": {"kT = 2 eV": {"value": 7.6e-16, "with_the_methods'_highest_and_lowest_ionisation_energies": [7.3e-16, 7.8e-16]}, "kT = 3 eV": {"value": 4.8e-15, "with_the_methods'_highest_and_lowest_ionisation_energies": [4.7e-15, 4.9e-15]}, "kT = 5 eV": {"value": 2.7e-14, "with_the_methods'_highest_and_lowest_ionisation_energies": [2.6e-14, 2.7e-14]}, "kT = 10 eV": {"value": 1.3e-13, "with_the_methods'_highest_and_lowest_ionisation_energies": [1.3e-13, 1.3e-13]}}, "on_G₀W₀'s_levels": {"G₀W₀_levels_[binding_eV,kinetic_eV,electrons,make-up]": [[7.6, 147.1, 1, "77% Fe 3d"], [7.8, 120.3, 1, "60% Fe 3d, 33% C 2p"], [7.9, 72.5, 1, "75% C 2p"], [8.9, 36.9, 1, "86% C 2p"], [9.2, 37.2, 1, "87% C 2p"], [9.2, 72.5, 1, "65% C 2p, 32% Fe 3d"], [9.2, 167.3, 1, "86% Fe 3d"], [9.3, 113.6, 1, "50% Fe 3d, 36% C 2p"], [9.4, 145.6, 1, "72% Fe 3d"], [9.5, 62.7, 1, "64% C 2p, 28% Fe 3d"], [10.2, 149.9, 1, "77% Fe 3d"], [10.6, 123.4, 1, "57% Fe 3d, 34% C 2p"], [13.0, 26.7, 1, "58% C 2p, 38% H 1s"], [13.0, 33.5, 1, "56% C 2p, 32% H 1s"], [13.0, 42.4, 2, "55% C 2p, 30% H 1s"], [13.4, 38.0, 4, "76% C 2p"], [13.8, 35.0, 4, "74% C 2p"], [14.0, 34.6, 1, "72% C 2p, 21% H 1s"], [14.1, 46.8, 1, "62% C 2p, 25% H 1s"], [15.5, 50.6, 1, "36% C 2p, 22% O 2p"], [15.6, 56.9, 1, "34% C 2p, 24% O 2p"], [15.9, 54.6, 4, "65% O 2p, 30% C 2p"], [17.8, 28.0, 2, "55% C 2p, 29% H 1s"], [18.2, 37.1, 4, "48% C 2p, 25% C 2s"], [19.0, 68.8, 2, "48% O 2p, 22% C 2s"], [21.0, 34.2, 2, "52% C 2s, 40% H 1s"], [22.7, 42.5, 4, "55% C 2s, 30% C 2p"], [27.2, 38.9, 2, "63% C 2s, 25% C 2p"], [34.8, 78.8, 2, "58% O 2s"], [61.8, 103.0, 3, "99% Fe 3p", "DFT's"], [64.8, 104.2, 3, "99% Fe 3p", "DFT's"], [97.2, 55.9, 1, "96% Fe 3s", "DFT's"], [100.0, 56.3, 1, "96% Fe 3s", "DFT's"], [280.2, 435.4, 14, "99% C 1s", "DFT's"], [525.3, 793.7, 2, "100% O 1s", "DFT's"]], "BEB_cross_section_Å²": {"8 eV": 0.0265, "10 eV": 0.581, "12 eV": 1.6, "15 eV": 3.63, "20 eV": 7.98, "30 eV": 14.7, "50 eV": 20.5, "70 eV": 22.1, "100 eV": 21.9, "200 eV": 18.2, "500 eV": 11.1, "1000 eV": 6.88}, "its_peak": {"eV": 81, "Å²": 22.2}, "BEB_rate_coefficient_for_Maxwellian_electrons_m³_per_s": {"kT = 2 eV": 8.4e-16, "kT = 3 eV": 5.5e-15, "kT = 5 eV": 3.1e-14, "kT = 10 eV": 1.5e-13}, "agreement": "Its first level, at 7.63 eV, is 2% above ωB97M-V's vertical ionisation energy. Its peak is 15% above that on Hartree–Fock's levels, and its rate at kT = 3 eV is 14% above theirs."}, "in_ωB97M-V": {"dipole_moment_D": 1.39, "mean_polarisability_Å³": 16.6}, "atoms_in_ωB97X-D3(BJ)_Å": "Fe 0.000 0.000 0.000; C 2.158 -0.208 -0.466; C 1.995 -0.163 0.948; C 1.205 -1.278 1.351; C 0.811 -1.971 0.178; C 1.402 -1.305 -0.951; H 2.721 0.507 -1.066; H 2.430 0.582 1.614; H 0.918 -1.520 2.374; H 0.184 -2.861 0.133; H 1.298 -1.609 -1.992; C -1.629 -0.335 -1.066; H -2.521 -0.355 -0.413; H -1.577 -1.292 -1.610; H -1.784 0.475 -1.801; C -0.603 1.586 0.630; O -0.994 2.585 1.017", "notes_on_the_results": {"doubts": ["In the reference determinant of B2GP-PLYP-D3(BJ), FeCpMe(CO)⁺ at the neutral's structure is a mixture of spins (⟨S²⟩ is 4.11, against 3.75 for a pure quartet), which makes B2GP-PLYP-D3(BJ) less sure."]}, "run_times": ["ωB97X-D3(BJ) relaxations of a neutral species, with its vibrations, and its single points in four functionals and with spin–orbit coupling, and its ions at that structure, its Hartree–Fock orbitals and its dipole in small fields, in PySCF (17 atoms): 1,801 s on 8 vCPUs (AMD EPYC).", "ωB97X-D3(BJ) single points of a neutral and its cation, with the neutral's Hartree–Fock orbitals and G0W0 levels, in PySCF (17 atoms): 365 s on 8 vCPUs (Intel Xeon)."]}